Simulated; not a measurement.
{"formula": "Pm2O3", "space_group": "P-3m1", "property": "large polarons", "method": {"name": "r²SCAN, by Fröhlich's model and Feynman's solution of it, from the band masses, the Born charges and the vibrations at Γ", "program": "our DFT code", "known_error": "In our tests on six simple semiconductors and halides, the electrons' coupling lay within 20% of the value that follows from measurements in five (listed by Devreese, arXiv:cond-mat/0004497) and was half of it in CuCl (whose measured phonon we took from memory), and holes, edges of d or f bands and compounds of Pb, Bi or Po weren't tested; none of those tests used our PAW files with 4f in the core."}, "notes": ["With 4f held in the core, the band edges are those of the other electrons, and the real crystal may have a 4f level between them.", "Masses are in electron masses, at the polar phonons' energy from each band edge, and α is the Fröhlich coupling. The model leaves out short-range forces, which can trap a carrier whatever its α.", "The remaining notes are on the crystal's structure and ground state.", "A real form can lie above another if it is made at high pressure or temperature. DFT can also misrank two forms, as r²SCAN puts rutile above anatase, and hcp Co above bcc.", "Pm is calculated as trivalent, with its 4f electrons held in the core, so their moment and levels are left out. Its PAW file is pslibrary's, regenerated with an added f projector that was set by agreement with VASP.", "The gap in r²SCAN is usually too narrow, but the 4f levels that are left out, above all Pr's and Tb's, can really lie inside a wide gap, and make the real one narrower still."], "caution": "The crystal's structure or ground state is in some doubt; see the notes after the results.", "values": {"electron_frohlich_coupling": 2.34, "electron_polaron_binding_meV": 153, "electron_polaron_mass_m_e": 1.3, "hole_frohlich_coupling": 3.14, "hole_polaron_binding_meV": 208, "hole_polaron_mass_m_e": 3.4, "mean_longitudinal_polar_phonon_meV": 63}, "structure": {"cell": {"a": 3.812, "c": 5.983}, "sites": [["Pm", "2d", "1/3", "2/3", 0.2481], ["O", "1a", 0, 0, 0], ["O", "2d", "1/3", "2/3", 0.6455]], "relaxed_in": "r²SCAN", "starting_structure": "a calculated one from the Materials Project"}, "ground_state": {"method": "r²SCAN", "program": "our DFT code", "energy_above_hull_meV_per_atom": 11, "magnetic_order_without_4f_moments": "none"}, "notes_on_the_results": {"notes": ["ε∞ is 4.36 and ε₀ is 20.0, and 1/ε∞ − 1/ε₀, as a mean over directions, is 0.180. The longitudinal polar modes that screen most lie between 42 and 74 meV.", "Electrons, at K: the conductivity mass is 0.81, and α uses ⟨√m⟩² = 0.78. Summed over the polar modes, α is 2.34, and with a mean phonon of 63 meV the length √(ħ/2mω) is 8.8 Å. The polaron is bound by 153 meV, and its mass is 1.3.", "Holes, at Γ: the conductivity mass is 1.6, and α uses ⟨√m⟩² = 1.4. Summed over the polar modes, α is 3.14, and with a mean phonon of 63 meV the length √(ħ/2mω) is 6.5 Å. The polaron is bound by 208 meV, and its mass is 3.4. With the band's anisotropy, the coupling adds to the polaron's mass, to first order, as α = 3.60 would in a round band. By direction and band, the masses run from about 0.60 to 2.5 or more, so one mass stands for them only roughly.", "Each band within 0.12 eV of an edge is calculated out to 0.4 Å⁻¹ from it, and interpolated smoothly between the calculated directions. The conductivity mass is from the carriers' mean squared speed in those bands, by Boltzmann's weights. Their kT is set to two fifths of the phonons' energy, so that a parabolic band's current would be carried at that energy.", "For the coupling and the range of masses, a band is taken as a parabola in each direction, which understates α and the polaron's mass where it flattens further out. Where it doesn't reach the phonons' energy, the parabola is fitted where it comes nearest to that, and is rough. In the coupling, a split-off band counts by its Boltzmann factor at 300 K, or is left out if it's over 0.04 eV away and flat in some direction. A polaron's mass is the conductivity mass times the factor that Feynman's whole solution gives for the ellipsoid that best fits its band.", "The remaining notes are on the crystal's structure and ground state.", "The crystal lies 11 meV per atom above another structure of this formula, one from the Materials Project in space group Ia-3."]}, "run_times": {"this_property": ["Our DFT code, r²SCAN DFPT Γ-point phonons, permittivity and Born charges with their ground state (5 atoms, 144 k-points, 144-point k-mesh for the field's response in a reduced basis, 864-point k-mesh for the sum of the electric susceptibility): 57 s on 4 vCPUs (AMD EPYC).", "Our DFT code, r²SCAN single point with band energies, 3 runs (5 atoms, 144 k-points): from 4 s (bands at 71 k-points) to 6 s (bands at 1 k-point) on 4 vCPUs, summing to 15 s.", "Together these used 4.8 vCPU-minutes."]}}